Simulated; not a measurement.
{"formula": "SrPu(PO4)2", "space_group": "C2/m", "property": "relaxed structure and formation energy", "method": {"name": "r²SCAN+U (U = 1 eV on Pu)", "program": "dft", "known_error": "On 18 oxides and halides of Np and Pu in our tests, each left out of the fit of its elements' energies, it missed measured formation enthalpies by 0.04 eV per atom on average, but, partly against estimated enthalpies, it put some halides 0.05 to 0.27 too low."}, "notes": ["A learned potential took the relaxation's first steps, and DFT finished it. No distortion of lower symmetry was looked for, except any that an order of spins or orbitals brings, so the crystal may be unstable against one.", "The values with spin–orbit coupling rest on a further run, with no atom moved and the spins started along c. All the others leave it out.", "The hull is built from a list of measured and predicted phases of these elements, in the same method. Most of those were relaxed by a learned potential and then loosely by DFT, which in a few left the potential's cell as it was.", "The energies of the metals with a U, and of O₂, F₂ and Cl₂, each have a shift that is fitted to measured formation enthalpies.", "The density takes Pu's mass number as 244.", "A label such as O1 counts that element's sites, in the structure's order.", "The formation energy is relative to fcc Sr (ferromagnetic in r²SCAN, unlike the real metal; the moments lower that metal by about 8 meV per Sr atom), Pu's fitted energy, black P (measured enthalpies usually start from red P or else from white P, which lies higher) and O₂'s fitted energy.", "Our list of phases has no other structure of this formula, so none was compared.", "The moments on plutonium are the spins alone, without the orbital moment, which opposes the spin and is usually as large or larger. The real moments on plutonium, and their order, may be quite different, or they may vanish.", "Plutonium has no stable isotope, so this crystal is radioactive.", "The formation energy isn't corrected for spin–orbit coupling.", "In our tests on NpO₂ and PuO₂, the gap in r²SCAN+U was 0.9 to 1.4 eV too narrow (against the measured gaps in McCleskey et al., J. Appl. Phys. 113, 013515, 2013).", "r²SCAN+U can choose the wrong magnetic order, or give one to a crystal that really has none."], "caution": "Some of these results are doubtful; see the notes after them.", "structure": {"cell": {"a": 8.016, "b": 5.338, "c": 7.984, "beta": 91.77}, "sites": [["Sr", "2a", 0, 0, 0], ["Pu", "2c", 0, 0, 0.5], ["P", "4i", 0.3823, 0, 0.739], ["O", "4i", 0.2672, 0, 0.5791], ["O", "4i", 0.2992, 0, 0.9052], ["O", "8j", 0.008, 0.2613, 0.2758]], "relaxed_in": "r²SCAN+U (U = 1 eV on Pu)", "before_relaxation": {"source": "a calculated one from the Open Quantum Materials Database", "space_group": "C2/m", "cell": {"a": 8.284, "b": 5.429, "c": 7.771, "beta": 91.79}, "sites": [["Sr", "2a", 0, 0, 0], ["Pu", "2c", 0, 0, 0.5], ["P", "4i", 0.3701, 0, 0.7395], ["O", "4i", 0.2589, 0, 0.5745], ["O", "4i", 0.2882, 0, 0.9103], ["O", "8j", 0.0215, 0.2649, 0.2756]]}}, "values": {"formation_energy_eV_per_atom": -3.061, "energy_above_hull_meV_per_atom": 11, "band_gap_eV": 1.74, "gap_is_direct": false, "least_direct_gap_eV": 1.78, "density_g_per_cm3": 5.07, "volume_Å3_per_atom": 14.23, "magnetic_order": "ferromagnetic", "kind_of_order_is_decided_in_this_method": false, "net_moment_μB_per_formula_unit": 4.0, "band_gap_with_spin_orbit_eV": 1.93, "dimensions_of_bonding": 3, "is_polar": false, "nearest_neighbours_Å": {"P–O": 1.5, "Pu–O": 2.21, "Sr–O": 2.54}, "neighbours": {"Sr": "10 O (2 at 2.54, 4 at 2.61 and 4 at 3.20 Å)", "Pu": "6 O (2 at 2.21 and 4 at 2.27 Å) [PuO₆ octahedron, angles 76 to 104°]", "P": "4 O (1 at 1.50 and 3 at 1.55 Å)", "O1": "1 P at 1.55 Å and 1 Pu at 2.21 Å", "O2": "1 P at 1.50 Å and 3 Sr (1 at 2.54 and 2 at 3.20 Å)", "O3": "1 P at 1.55 Å, 1 Pu at 2.27 Å and 1 Sr at 2.61 Å"}, "shortest_distances_of_other_pairs_Å": {"Sr–P": 3.5, "Sr–Pu": 3.99}, "lowest_mixture_of_other_formulas": [{"formula": "Pu2O(PO4)2", "space_group": "Cmce", "share_of_atoms": 0.542, "formation_energy_eV_per_atom": -3.032, "structure_is_by_analogy": true}, {"formula": "Sr2P2O7", "space_group": "Pnma", "share_of_atoms": 0.458, "formation_energy_eV_per_atom": -3.117, "structure_is_from": "the Materials Project"}], "energy_above_that_mixture_meV_per_atom": 11}, "notes_on_the_results": {"notes": ["Through its 10 O, Sr shares edges with 6 Sr, 2 Pu and 4 P, and corners with 2 P. Through its 6 O, Pu shares edges with 2 Sr, and corners with 6 P. Through its 4 O, P shares edges with 2 Sr, and corners with 1 Sr and 3 Pu.", "The magnetic order is undecided, since the lowest states are too close to rank with confidence.", "Occupations of the f shells' natural orbitals, out of 1 for each spin, with U = 1 eV on Pu: Pu, majority 0.99 × 4, 0.17, 0.15, 0.03 and minority 0.13, 0.12, 0.06, 0.04 × 2, 0.03, 0.01. These 5f orbitals are found without spin–orbit coupling, which would mix them, so the real states are combinations of them.", "The electrons with a U may settle in several states, and this is the lowest that a search found in this cell.", "The band gap is indirect, from Γ to the zone-boundary point k = (1, 0, −0.5). Both edges of the gap belong to the majority spin. The least direct gap within one spin lies at Γ. Here k is in the reciprocal axes of the conventional cell."]}, "run_times": {"relaxation_and_ground_state": ["The learned potential PET-OMat, first guess at the structure, which DFT may not use (12 atoms): 9 s on 4 vCPUs (AMD EPYC).", "r²SCAN+U single point, 11 runs (spin-polarised): from 18 s (12 atoms, 36 k-points, light settings) to 54 s (24 atoms, 16 k-points, light settings) on 4 vCPUs (Intel Xeon), summing to 7.2 min.", "r²SCAN+U single point, 3 runs (spin-polarised): from 19 s (48 atoms, 15 k-points, light settings) to 32 s (24 atoms, 128 k-points) on 16 vCPUs (AMD EPYC), summing to 74 s.", "r²SCAN+U search for the lowest filling of the orbitals, 2 runs (12 atoms, 18 k-points, spin-polarised, light settings): 14 to 20 s each on 4 vCPUs (Intel Xeon).", "r²SCAN+U relaxation (12 atoms, 48 k-points, spin-polarised, 12 steps): 55 s on 16 vCPUs (AMD EPYC).", "r²SCAN+U single point with band energies, 2 runs (12 atoms, 256 k-points, spin-polarised): 15 s (bands at 22 k-points) and 17 s (bands at 121 k-points) on 16 vCPUs (AMD EPYC).", "r²SCAN+U single point with band energies (12 atoms, 32 k-points, bands at 15 k-points, spin-polarised): 31 s on 4 vCPUs (Intel Xeon).", "r²SCAN+U+SOC single point with band energies, 2 runs (12 atoms, 32 k-points): 25 s (bands at 15 k-points) and 1.9 min (with a search for the band edges over many further k-points) on 16 vCPUs (AMD EPYC).", "Together these used 1.9 vCPU-hours."]}}